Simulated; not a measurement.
{"formula": "NdPt2B", "space_group": "P6_222", "property": "surface energy and work function", "of": {"face": "(1 0 -1 0)", "terminations": ["half a plane of Pt, with NdB at 0.73 Å beneath it as cut", "half a plane of Pt, with Pt at 0.73 Å beneath it as cut"]}, "method": {"name": "r²SCAN on a slab", "program": "our DFT code", "known_error": "In our r²SCAN tests, work functions were 0.2 eV too low on average and up to 0.7 (37 faces of 16 crystals), and five elements' mean surface energies within 21% of measurement; compounds' are untested."}, "notes": ["The surface stress is rough: in our test on one face of a metal, it went from 0.8 to 1.9 N/m with the mesh and the thickness.", "The cut leaves half of one plane on each side, and a face that ends in a whole plane can have very different values.", "The slab's two sides differ, so its energy and stress are their means, and any pair of numbers is in the order of the terminations.", "The slab is bare and stoichiometric. A learned potential (PET-OMat) chose its cut and starting positions, from which r²SCAN relaxed it, with its middle held. A reconstruction may have been missed, and no other thickness was tried.", "The values leave out spin–orbit coupling.", "The remaining notes are on the crystal's structure and ground state.", "Nd is calculated as trivalent, with its 4f electrons held in the core, so their moment and levels are left out. Its PAW file is pslibrary's, regenerated with an added f projector that was set by agreement with VASP.", "The ground state's values with spin–orbit coupling are our DFT code's without it, plus the changes that VASP finds in r²SCAN, since our DFT code can't add it with our PAW files that hold 4f electrons in the core."], "structure": {"cell": {"a": 5.448, "c": 8.009}, "sites": [["Nd", "3c", 0.5, 0, 0], ["Pt", "6i", 0.154, 0.308, 0], ["B", "3d", 0.5, 0, 0.5]], "relaxed_in": "r²SCAN", "starting_structure": "a measured one from the Crystallography Open Database", "slab": {"atoms": 36, "thickness_A": 14.2, "surface_cell": {"a": 5.45, "b": 8.01, "gamma": 90.0}}}, "values": {"mean_surface_energy_J_per_m2": 1.61, "work_function_eV": [3.81, 4.04], "mean_tensile_surface_stress_averaged_over_directions_N_per_m": 1.3, "outer_atoms_move_out_from_slab_middle_A": [{"Pt": -0.28}, {"Pt": -0.21}]}, "ground_state": {"method": "r²SCAN", "program": "our DFT code", "energy_above_hull_meV_per_atom": 0, "magnetic_order_without_4f_moments": "none"}, "notes_on_the_results": {"notes": ["The cut breaks 22.9 Nd–Pt (3.09 to 3.27 Å), 9.2 Nd–B (3.03 Å), 4.6 Nd–Nd (3.81 Å), 4.6 Pt–B (2.11 Å) and 4.6 Pt–Pt (2.91 Å) bonds per nm², for the two new faces together.", "Another cut of this face gives 1.72 J/m², as the mean of its two sides.", "Another cut of this face gives 1.73 J/m²."]}, "run_times": {"this_property": ["The learned potential PET-OMat, first guess at the structure, which DFT may not use (12 atoms): 8 s on 4 vCPUs (Intel Xeon).", "The learned potential PET-OMat, screening and relaxations of candidate slabs, 4 runs (at most 112 atoms): from 34 s (1 face) to 2.9 min (13 faces) on 16 vCPUs (Intel Xeon), summing to 5.4 min.", "Our DFT code, r²SCAN relaxation in a fixed cell, 7 runs (cell with vacuum): from 42 s (36 atoms, 35 k-points, 5 steps) to 4.0 min (72 atoms, 14 k-points, 6 steps) on 16 vCPUs, summing to 18 min.", "Our DFT code, r²SCAN single point, 10 runs: from 52 s (36 atoms, 70 k-points, cell with vacuum) to 4.7 min (24 atoms, 480 k-points) on 16 vCPUs, summing to 27 min.", "Our DFT code, r²SCAN single point, 3 runs (12 atoms): from 57 s (900 k-points) to 6.0 min (960 k-points) on 4 vCPUs (Intel Xeon), summing to 11 min.", "Together these used 14 vCPU-hours.", "These runs were for 7 cuts of its faces together."]}}